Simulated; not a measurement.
{"formula": "Mo3Mn8Ru", "space_group": "P3m1", "property": "electric field gradients and quadrupole couplings", "method": {"name": "r²SCAN", "program": "dft", "known_error": "In our tests on 74 crystals, none a known magnet or with a U, 83 quadrupole couplings lay typically 10% from the measured ones, but small ones can be far off, and in four salts with nearly degenerate d orbitals Fe's Mössbauer splittings were mostly 1.6 to 3 times too large."}, "notes": ["The gradients are for atoms at rest. Vzz is the tensor's principal value of largest size. A coupling is the size of eQVzz/h, for the isotope's tabulated quadrupole moment Q (Stone, IAEA, INDC(NDS)-0833, 2021). A site's number counts its element's sites in the structure's order.", "The remaining notes are on the crystal's structure and ground state.", "A non-collinear magnetic order, of which none was calculated, may be lower.", "r²SCAN can give a metal moments that are too large, or that the real one lacks, and can choose the wrong order."], "caution": "Some of these results are doubtful; see the notes after them.", "values": {"sites": {"Mo1": {"Vzz_1e21_V_per_m2": -3.75, "asymmetry": 0.36, "isotope": "95Mo", "quadrupole_coupling_size_MHz": 1.99, "highest_NQR_line_MHz": 0.584}, "Mo2": {"Vzz_1e21_V_per_m2": 3.03, "asymmetry": 0.89, "isotope": "95Mo", "quadrupole_coupling_size_MHz": 1.61, "highest_NQR_line_MHz": 0.435}, "Mo3": {"Vzz_1e21_V_per_m2": 3.35, "asymmetry": 0.84, "isotope": "95Mo", "quadrupole_coupling_size_MHz": 1.78, "highest_NQR_line_MHz": 0.484}, "Mn1": {"Vzz_1e21_V_per_m2": -2.68, "asymmetry": 0.41, "Vzz_axis": "at 32° to its shortest bond (to Mn)", "isotope": "55Mn", "quadrupole_coupling_size_MHz": 21.4, "highest_NQR_line_MHz": 6.23}, "Mn2": {"Vzz_1e21_V_per_m2": -2.54, "asymmetry": 0.07, "Vzz_axis": "along c", "isotope": "55Mn", "quadrupole_coupling_size_MHz": 20.3, "highest_NQR_line_MHz": 6.08}, "Mn3": {"Vzz_1e21_V_per_m2": -1.0, "asymmetry": 0.83, "isotope": "55Mn", "quadrupole_coupling_size_MHz": 7.98, "highest_NQR_line_MHz": 2.17}, "Mn4": {"Vzz_1e21_V_per_m2": -1.65, "asymmetry": 0.48, "isotope": "55Mn", "quadrupole_coupling_size_MHz": 13.1, "highest_NQR_line_MHz": 3.78}, "Ru": {"Vzz_1e21_V_per_m2": -1.4, "asymmetry": 0.15, "isotope": "101Ru", "quadrupole_coupling_size_MHz": 15.5, "highest_NQR_line_MHz": 4.64}}}, "structure": {"cell": {"a": 4.842, "c": 7.804}, "sites": [["Mo", "1a", 0, 0, 0], ["Mo", "1a", 0, 0, 0.3532], ["Mo", "1b", "1/3", "2/3", 0.4971], ["Mn", "1c", "2/3", "1/3", 0.4266], ["Mn", "1c", "2/3", "1/3", 0.926], ["Mn", "3d", 0.4934, 0.5066, 0.1755], ["Mn", "3d", 0.8402, 0.1598, 0.678], ["Ru", "1b", "1/3", "2/3", 0.8561]], "relaxed_in": "r²SCAN", "starting_structure": "a calculated one from the Alexandria database"}, "ground_state": {"method": "r²SCAN", "program": "dft", "energy_above_hull_meV_per_atom": 143, "magnetic_order": "antiferromagnetic"}, "notes_on_the_results": {"notes": ["By Löwdin's projections, Mn1's d orbitals hold 5.72 electrons, and dxy + dx²−y² − (dxz + dyz)/2 − dz² is −0.08, with z along the axis of Vzz; Mn2's d orbitals hold 5.72 electrons, and dxy + dx²−y² − (dxz + dyz)/2 − dz² is −0.07, with z along the axis of Vzz; Mn4's d orbitals hold 5.77 electrons, and dxy + dx²−y² − (dxz + dyz)/2 − dz² is −0.13, with z along the axis of Vzz. These counts move charge from anions to cations, so they compare only between sites with like neighbours, and to about 0.03 electron. A positive imbalance makes Vzz more positive, but uneven p orbitals, which aren't counted, often outweigh it.", "At Mo1, Mo2, Mo3 and Ru, a coarser mesh of k-points may change the gradient by up to a quarter, or by 0.04 × 10²¹ V/m² where it is small.", "The gradients are those of the magnetic state, whose order, uneven filling of the orbitals or slight distortion can give a site a gradient or an asymmetry that the structure's symmetry forbids. Where it makes a site's atoms differ, the largest is given. Vzz runs from −1.00 to −0.93 at Mn3 and from −1.65 to −0.78 at Mn4. An NQR line leaves out the hyperfine field of that order, which would split it.", "Where the asymmetry is near 1, Vzz's sign and axis say little.", "The remaining notes are on the crystal's structure and ground state.", "In its magnetic order, a distortion strains the crystal by up to 0.3% and shifts atoms by up to 0.06 Å, which is averaged out in the structure that is given."]}, "run_times": {"this_property": ["r²SCAN single point with electric field gradients, 2 runs (24 atoms, spin-polarised): 2.6 min (294 k-points) and 17 min (560 k-points) on 16 vCPUs (AMD EPYC).", "r²SCAN single point (24 atoms, 294 k-points, spin-polarised): 3.3 min on 16 vCPUs (AMD EPYC).", "Together these used 6.0 vCPU-hours."]}}